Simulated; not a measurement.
{"formula": "Cr5NiIr6", "space_group": "Immm", "property": "Mössbauer parameters", "of": {"nucleus": "193Ir"}, "method": {"name": "r²SCAN", "program": "dft", "known_error": "These runs use the DFT code's usual PAW data, as the ground state did."}, "notes": ["The hyperfine field rests on the calculated magnetic order, leaves out its orbital and dipolar parts, which can be as large, and isn't given as a value. It has hardly been tested at this nucleus, and may be several times off.", "Spin–orbit coupling is left out, which can move the gradients at and beside Ir. In our tests it moved some heavy elements' by next to nothing, and Bi's in Bi₂Se₃ by over half.", "The gradients are those of the magnetic state, whose order, uneven filling of the orbitals or slight distortion can give a site a gradient or an asymmetry that the structure's symmetry forbids.", "The remaining notes are on the crystal's structure and ground state.", "r²SCAN puts the magnetic metals Cr, Fe and Co too low in energy beside many of their compounds, so one that has been made can seem unstable, most of all where that element is among its competing phases.", "r²SCAN can give a metal moments that are too large, or that the real one lacks, and can choose the wrong order.", "r²SCAN's large moments on Cr made several metals' volumes over 5% too large in our tests."], "structure": {"cell": {"a": 3.82, "b": 7.346, "c": 11.445}, "sites": [["Cr", "2a", 0, 0, 0], ["Cr", "4i", 0, 0, 0.3317], ["Cr", "4j", 0.5, 0, 0.1626], ["Ni", "2d", 0.5, 0, 0.5], ["Ir", "4h", 0, 0.2419, 0.5], ["Ir", "8l", 0, 0.2554, 0.165]], "relaxed_in": "r²SCAN", "starting_structure": "a calculated one from the Alexandria database"}, "values": {"sites": {"Ir1": {"isomer_shift_mm_per_s": 1.06, "quadrupole_splitting_mm_per_s": 1.42, "Vzz_1e21_V_per_m2": 8.45, "asymmetry": 0.75, "Vzz_axis": "along b", "contact_hyperfine_field_T": null}, "Ir2": {"isomer_shift_mm_per_s": 1.09, "quadrupole_splitting_mm_per_s": 1.41, "Vzz_1e21_V_per_m2": 9.0, "asymmetry": 0.32, "Vzz_axis": "along b", "contact_hyperfine_field_T": null}}, "mean_isomer_shift_mm_per_s": 1.08}, "ground_state": {"method": "r²SCAN", "program": "dft", "energy_above_hull_meV_per_atom": 14, "magnetic_order": "antiferromagnetic"}, "notes_on_the_results": {"notes": ["The parameters are for atoms at rest. Velocities are for the γ ray of 73 keV. The splitting has the sign of eQVzz, for the ground level's tabulated quadrupole moment Q of +751 mb (Stone, IAEA, INDC(NDS)-0833, 2021). A site's number counts its element's sites in the structure's order.", "At Ir1 the calculation gives a contact hyperfine field of size 23.9 T.", "At Ir2 the calculation gives a contact hyperfine field of size 11.1 T.", "By Löwdin's projections in the DFT code, Ir1's d orbitals hold 7.96 electrons, and dxy + dx²−y² − (dxz + dyz)/2 − dz² is −0.08, with z along the axis of Vzz; Ir2's d orbitals hold 7.96 electrons, and dxy + dx²−y² − (dxz + dyz)/2 − dz² is −0.08, with z along the axis of Vzz. These counts move charge from anions to cations, so they compare only between sites with like neighbours, and to about 0.03 electron. A positive imbalance makes Vzz more positive, but uneven p orbitals, which aren't counted, often outweigh it.", "The isomer shift is against Ir metal, from the density at the nucleus by a straight line that is fitted to the measured shifts of 7 sites. So few sites make the known error itself unsure, and five of them are complex ions, which we calculated in salts of our own choice."]}, "run_times": {"this_property": ["r²SCAN single point with electric field gradients (24 atoms, 576 k-points, spin-polarised): 96 s on 16 vCPUs (Intel Xeon).", "r²SCAN single point with electric field gradients on a coarser k-mesh as a check (24 atoms, 270 k-points, spin-polarised): 2.5 min on 16 vCPUs (Intel Xeon).", "r²SCAN single point (24 atoms, 270 k-points, spin-polarised): 65 s on 16 vCPUs (AMD EPYC).", "Together these used 84 vCPU-minutes."]}}